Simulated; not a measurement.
{"formula": "Hf2NbGe2", "space_group": "P4/mbm", "property": "relaxed structure and formation energy", "method": {"name": "r²SCAN", "program": "dft", "known_error": "On alloys and other crystals with few anions or none in our tests, it missed measured formation enthalpies by 0.05 eV per atom and volumes by 1.5% on average. Its competing phases and elements may have used any of our builds. Put on one zero, their energies agreed within 0.13 meV per atom in nine of ten, but about one magnetic run in fifty ended in another state."}, "notes": ["A learned potential took the relaxation's first steps, and DFT finished it. No distortion of lower symmetry was looked for, except any that an order of spins or orbitals brings, so the crystal may be unstable against one.", "The values with spin–orbit coupling rest on a further run, with no atom moved. All the others leave it out.", "The hull is built from a list of measured and predicted phases of these elements, in the same method. Most of those were relaxed by a learned potential and then loosely by DFT, which in a few left the potential's cell as it was.", "In our tests the cohesive energies of 22 transition metals missed by 0.4 eV per atom on average, and a compound carries its elements' errors in proportion.", "The states at the Fermi level are averaged over about 0.1 eV.", "The formation energy is relative to hcp Hf, bcc Nb and diamond Ge.", "Our list of phases has no other structure of this formula, so none was compared."], "values": {"formation_energy_eV_per_atom": -0.746, "energy_above_hull_meV_per_atom": 0, "cohesive_energy_eV_per_atom": 6.13, "band_gap_eV": 0.0, "states_at_fermi_level_per_eV_per_atom": 0.36, "unenhanced_sommerfeld_coefficient_mJ_per_K2_per_mol_of_atoms": 0.86, "density_g_per_cm3": 10.98, "volume_Å3_per_atom": 18.0, "magnetic_order": "none", "formation_energy_with_spin_orbit_eV_per_atom": -0.748, "band_gap_with_spin_orbit_eV": 0.0, "states_at_fermi_level_with_spin_orbit_per_eV_per_atom": 0.37, "dimensions_of_bonding": 3, "is_polar": false, "nearest_neighbours_Å": {"Ge–Ge": 2.54, "Hf–Ge": 2.69, "Nb–Ge": 2.72}, "neighbours": {"Hf": "6 Ge (2 at 2.69 and 4 at 2.83 Å), 4 Nb at 3.17 Å and 5 Hf (1 at 3.40 and 4 at 3.63 Å)", "Nb": "4 Ge at 2.72 Å and 8 Hf at 3.17 Å [distorted cuboctahedron]", "Ge": "1 Ge at 2.54 Å, 6 Hf (2 at 2.69 and 4 at 2.83 Å) and 2 Nb at 2.72 Å"}, "shortest_distances_of_other_pairs_Å": {"Nb–Nb": 3.74}, "lowest_mixture_of_other_formulas": [{"formula": "Hf3Nb2Ge3", "space_group": "P6_3/mcm", "share_of_atoms": 0.64, "formation_energy_eV_per_atom": -0.728, "structure_is_from": "our own calculations"}, {"formula": "Hf4NbGe4", "space_group": "Pnma", "share_of_atoms": 0.36, "formation_energy_eV_per_atom": -0.766, "structure_is_from": "the Materials Project"}], "energy_above_that_mixture_meV_per_atom": -4}, "structure": {"cell": {"a": 6.933, "c": 3.744}, "sites": [["Hf", "4g", 0.1735, 0.6735, 0], ["Nb", "2b", 0, 0, 0.5], ["Ge", "4h", 0.3703, 0.8703, 0.5]], "relaxed_in": "r²SCAN", "before_relaxation": {"source": "a calculated one from the Alexandria database", "space_group": "P4/mbm", "cell": {"a": 6.965, "c": 3.761}, "sites": [["Hf", "4g", 0.1731, 0.6731, 0], ["Nb", "2b", 0, 0, 0.5], ["Ge", "4h", 0.3698, 0.8698, 0.5]]}}, "notes_on_the_results": {"notes": ["The relaxed crystal is itself among the listed phases, one from Alexandria.", "No lower state came from starting with parallel or opposed spins."]}, "run_times": {"relaxation_and_ground_state": ["The learned potential PET-MAD, first guess at the structure, which DFT may not use (10 atoms): 8 s on 4 vCPUs (AMD EPYC).", "r²SCAN single point, 12 runs: from 6 s (10 atoms, 180 k-points, light settings) to 2.9 min (20 atoms, 96 k-points, spin-polarised, light settings) on 4 vCPUs, summing to 6.7 min.", "r²SCAN relaxation, 2 runs (10 atoms): 13 s (450 k-points, 4 steps) and 28 s (216 k-points, 5 steps) on 4 vCPUs.", "r²SCAN single point with band energies (10 atoms, 224 k-points, bands at 138 k-points): 25 s on 4 vCPUs (Intel Xeon 6975P-C).", "r²SCAN single point with density of states (10 atoms, 108 k-points, 864-point k-mesh for the density of states): 22 s on 4 vCPUs (Intel Xeon Platinum 8124M).", "r²SCAN+SOC single point with density of states (10 atoms, 108 k-points, 864-point k-mesh for the density of states): 78 s on 4 vCPUs (Intel Xeon 6975P-C).", "Together these used 38 vCPU-minutes."]}}